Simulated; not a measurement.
{"property": "binding of a point defect to a dislocation", "host": "GaSb", "host_structure": "zinc-blende", "dislocation": "90° Shockley partial", "burgers_vector": "1/6⟨112⟩, 2.50 Å long", "line": "⟨110⟩", "glide_plane": "{111}", "core": "Ga core", "form": "glide set, with the double-period reconstruction", "defect": "Ni in place of Ga", "series": ["Substitutes for Ga, and its vacancy, at the 90° Shockley partial (Ga core; double period) in GaSb, by defect", "Ni in place of Ga at the dislocations of GaSb, by dislocation"], "definition": "The defect's energy in the perfect crystal less that at its best place found at the core, each over the same cell without it, so that a positive value means attraction. The defect is defined by the atoms added and removed, and may take any shape. The main value has the Fermi level at the middle of each method's own gap, and on each side the charge that HSE06 makes stable there, among those found. The cores' own bands keep their filling.", "cell": "A periodic cell of 576 atoms, 17.3 Å long along the line, has two straight dislocations of opposite sign, joined by a ribbon of intrinsic stacking fault. Each lies 21 Å from the nearest other, and the cell was strained to cancel its mean stress, except along the line. The two cores are chemically unlike, and can carry opposite charges, which shifts each one's electrostatic potential. One dislocation takes the defect.", "method": "Plane-wave PAW DFT in our DFT code, at 0 K, with no vibrations or spin–orbit coupling. Every run has a cutoff of 330 eV (the middle of its fade, and below the program's default for many elements), with our DFT code's larger frozen core for Sb, and Gaussian smearing of 0.01 eV. r²SCAN relaxed the structures, at its own lattice. The values in HSE06 and a dielectric-dependent r²SCAN hybrid (6.4% exact exchange, which is 1/ε∞ in r²SCAN) are single points on those. Each supercell's energy follows our DFT code's search for lower electronic states, magnetic ones included. The exceptions are these runs, which lacked the memory for it, and began from r²SCAN's moments, or had no spin where it had none: HSE06 in the perfect crystal, at the charge 0. Of those, each open shell was also run with its total moment 2 μB higher, and where possible lower, and takes the lowest energy. The reference is a perfect supercell of 576 atoms with the same length along the line. Forces are under 0.02 eV/Å, at the k-point (¼, ¼, ¼). Charged cells have Kumagai and Oba's correction, with r²SCAN's static permittivity (a mean of 16.8), and the two cells are aligned by the potential at the atoms farthest from the cores. A charge counts only where our own test finds its carriers bound to the defect, and not spread through the cell or along a core. A carrier that only a hybrid's own relaxation would trap is missed.", "search": "At the core the learned potential PET-OMat made 64 relaxations, from unlike sites and from random leaps. At each charge of the main search another learned potential relaxed 44 starts. DFT relaxed 17 structures: the lowest of those and some sites picked for their strain or bonding, and at other charges its own lowest, and some for their likeness to the crystal's best. The perfect crystal was searched likewise, with 7 in DFT.", "known_errors": "This kind of calculation missed its small check against measurements. In Si, r²SCAN binds neutral O 44% and neutral B 90% more strongly than measured, and neutral Au 53% more weakly, though measurements average over sites. A weaker check of sites, mostly against images of nitride alloys, passed with 9 of 10: in eight cases in GaN, AlN and diamond (four from one experiment) r²SCAN puts the solute on the observed side of the core, as its size alone would, and in GaN it picks the dislocation that gathers more Al, but not the one that gathers more Mg. Binding energies in other hosts, and the charge levels, are unchecked. In 15 repeats, a cell with 1.8 times the atoms changed r²SCAN's binding by 0.025 eV (3%) on average, and by up to 0.08 eV (20%) for a charged dopant in GaAs. In 5, a longer line changed it by 0.016 eV (1%) on average. In 29 random cases, two searches from different seeds, one twice as wide and neither with exchanges of atoms, gave main values within 0.05 eV in 25. For a vacancy and an interstitial in SiC they differed by 0.6 and 0.7 eV (19 and 66%). In 6 cases the energy at some charge differed by over 0.1 eV, so the other charges and the levels are less sure. On 67 bindings in 14 semiconductors, r²SCAN in VASP differed by 0.024 eV (2%) on average, and at most by 0.18 eV (43%), for Cu in InP. That leaves out five in which VASP ended in another spin state, and those in which it gave no value. In 58 tests of r²SCAN, PBEsol and RPBE on small cells, these settings gave forces within 0.5% of those at 600 eV with the default cores.", "doubts": ["Some of these results are doubtful; see the notes after them."], "charge": {"at_the_core": 0, "in_the_perfect_crystal": -1}, "binding_energy_eV": {"r²SCAN": 0.36, "HSE06": 0.4, "dielectric-dependent r²SCAN hybrid": 0.32}, "agreement": "All find attraction. They span 0.08 eV, or 22% of their mean size.", "by_charge": {"+1": {"r²SCAN at the core": "not calculated", "r²SCAN in the perfect crystal": "2 Ga + 3 Sb at 2.43–2.53 Å, 0.0 μB, and metastable, as freeing carriers to a band gains 1.77 eV"}, "0": {"r²SCAN at the core": "1 Ga + 3 Sb at 2.41–2.56 Å, 1.0 μB", "r²SCAN in the perfect crystal": "4 Sb at 2.50–2.51 Å, 3.0 μB", "binding_eV": {"r²SCAN": 0.47}}, "−1": {"r²SCAN at the core": "4 Sb at 2.48–2.52 Å, 2.0 μB, and metastable, as freeing carriers to a band gains 0.28 eV", "r²SCAN in the perfect crystal": "4 Sb at 2.51–2.52 Å, 2.0 μB"}, "−2": {"r²SCAN at the core": "probably leaves carriers on the other dislocation", "r²SCAN in the perfect crystal": "4 Sb at 2.47–2.50 Å, 1.0 μB, and metastable, as freeing carriers to a band gains 0.07 eV"}}, "charge_levels": {"about": "Transitions between the charges that count, in eV above the perfect crystal's valence edge, so with no shallow, hydrogen-like ones. HSE06 has only the charges that r²SCAN makes stable, or nearly so, in or near its gap, at the core or in the crystal. The core's are given only within the window in which the clean core stays neutral, as judged by the clean array's bands and by opening a bond to trap two carriers.", "r²SCAN": {"crystal's_gap": 0.42, "in_the_perfect_crystal": {"0/−1": 0.09}, "window": [0.07, 0.37], "at_the_core": "none found", "binding_eV_with_the_Fermi_level_at_the_window's_ends": [0.47, 0.19]}, "HSE06": {"crystal's_gap": 0.78, "in_the_perfect_crystal": {"−1/−2": 0.57}, "window": [0.1, 0.68], "at_the_core": "none found", "binding_eV_with_the_Fermi_level_at_the_window's_ends": [0.69, 0.0]}}, "by_place": {"about": "r²SCAN's binding at each unlike place that it relaxed, with the charge 0 there and in the perfect crystal. It leaves out 1 where the defect didn't hold that charge or the other dislocation changed, which may be lower.", "columns": ["x from the core's middle (Å)", "y", "the clean site's volume (% over the crystal's)", "nearest atoms", "binding (eV)"], "rows": [[2.9, 0.2, -0.6, "1 Ga + 3 Sb at 2.41–2.56 Å, with 1 μB, for 3 in the crystal", 0.47], [-3.0, 0.2, -1.6, "1 Ga + 3 Sb at 2.41–2.56 Å, with 1 μB, for 3 in the crystal", 0.44], [-0.8, 0.2, -4.4, "1 Ga + 3 Sb at 2.43–2.56 Å, with 1 μB, for 3 in the crystal", 0.28], [-0.1, -3.2, 6.4, "4 Sb at 2.53–2.57 Å, with 1 μB, for 3 in the crystal", 0.19], [2.3, 3.8, -3.0, "4 Sb at 2.46–2.50 Å, with 1 μB, for 3 in the crystal", 0.05], [2.4, 3.8, -5.5, "4 Sb at 2.47–2.50 Å", -0.04]]}, "structures_in_r²SCAN": {"about": "Of the main states. Atoms are given in Å from the guest, with z along the line, and at the core y normal to {111}. The crystal's nearest neighbours are 2.66 Å apart. A Löwdin charge depends on its basis, and suits only a comparison of the two places.", "clean_core": {"period_ang": 8.67, "in_8.67_ang_of_line": {"rings_of_3_4_5_or_7_atoms": {"5": 4, "7": 8}, "atoms_without_their_four_usual_neighbours": {"Ga bonded to 1 Ga and 3 Sb": 4}}, "shortest_and_longest_bonds_ang": {"Ga–Sb": [2.61, 2.79], "Ga–Ga": [2.49, 2.5]}, "least_and_greatest_bond_angle_deg": [91, 135]}, "at_the_core": {"ang_from_the_core's_middle": 2.9, "side": "level with its middle", "clean_site's_Voronoi_volume_percent_over_the_crystal's": -0.6, "clean_site's_neighbours": {"Ga": 1, "Sb": 3}, "electron's_potential_energy_at_the_clean_site_over_the_far_atoms'_eV": 0.56, "nearest_atoms": "1 Ga + 3 Sb at 2.41–2.56 Å", "ang_off_its_site": 0.26, "host_atoms_that_moved_over_0.3_bonds": 0, "Lowdin_charge_e": 0.59, "moment_added_to_the_cell_muB": 1.0, "guest's_Hirshfeld_moment_muB": 0.69, "atoms": ["Ni 0.00 0.00 0.00", "Ga -1.94 0.21 1.43", "Sb 1.29 -0.90 1.93", "Sb 0.54 2.46 -0.15", "Sb 1.26 -0.85 -2.06", "Sb -3.40 -0.88 -0.62", "Ga -0.52 3.60 1.97", "Ga 0.99 -3.57 1.96", "Ga -0.51 3.43 -2.36", "Ga 0.34 -0.13 4.27", "Ga 1.02 -3.51 -2.30", "Ga 3.88 -0.10 1.96", "Sb -2.95 2.65 1.92", "Ga 0.39 -0.14 -4.44", "Ga 3.85 -0.11 -2.30", "Sb -2.15 -0.96 3.86", "Ga 3.02 3.40 -0.18", "Ga -3.03 -3.53 -0.27", "Sb -3.01 2.62 -2.48"]}, "in_the_perfect_crystal": {"nearest_atoms": "4 Sb at 2.51–2.52 Å", "ang_off_its_site": 0.1, "host_atoms_that_moved_over_0.3_bonds": 0, "Lowdin_charge_e": 0.64, "moment_added_to_the_cell_muB": 2.0, "guest's_Hirshfeld_moment_muB": 1.07, "charge_correction_eV": 0.04, "atoms": ["Ni 0.00 0.00 0.00", "Sb 1.19 -0.84 2.04", "Sb -2.39 -0.77 -0.14", "Sb -0.07 2.51 -0.14", "Sb 1.09 -0.77 -2.13", "Ga 0.00 0.00 4.24", "Ga -3.74 0.02 2.02", "Ga -1.26 3.53 2.02", "Ga 1.23 -3.48 2.12", "Ga 3.69 0.00 2.12", "Ga -2.53 -3.43 -0.09", "Ga 2.39 3.52 -0.09", "Ga 3.63 0.01 -2.23", "Ga 1.20 -3.43 -2.24", "Ga -0.02 0.02 -4.39", "Ga -1.28 3.56 -2.23", "Ga -3.78 0.02 -2.23"]}}, "notes_on_the_results": {"doubts": ["Our DFT code warned of gap_may_close in HSE06 and the dielectric-dependent r²SCAN hybrid."]}, "run_times": ["r²SCAN relaxation of the host alone in the dipole's cell, with a search for lower electronic states, in our DFT code (576 atoms): 64 s on one H100.", "a search of a defect's sites and shapes, with the learned potential PET-OMat, 2 runs (576 atoms): 186 to 227 s each on 16 vCPUs (AMD EPYC).", "r²SCAN relaxation of the defect in the dipole's cell, with a search for lower electronic states, in our DFT code, 17 runs (576 atoms): 118 to 283 s each on one H100.", "relaxations with a learned potential, and not DFT, 7 runs (576 atoms): 4 to 7 s each on one shared H100.", "HSE06 single point of the defect in the dipole's cell, with a search for lower electronic states, in our DFT code, 3 runs (576 atoms): 259 to 658 s each on one H100.", "HSE06 single point of the host alone in the dipole's cell, with a search for lower electronic states, in our DFT code (576 atoms): 132 s on one H100.", "r²SCAN relaxation of carriers that the clean core traps, in the dipole's cell, with a search for lower electronic states, in our DFT code, 2 runs (576 atoms): 65 to 146 s each on one H100.", "HSE06 single point of carriers that the clean core traps, in the dipole's cell, with a search for lower electronic states, in our DFT code (576 atoms): 147 s on one H100.", "dielectric-dependent r²SCAN hybrid single point of the defect in the dipole's cell, with a search for lower electronic states, in our DFT code (576 atoms): 238 s on one H100.", "dielectric-dependent r²SCAN hybrid single point of the host alone in the dipole's cell, with a search for lower electronic states, in our DFT code (576 atoms): 180 s on one H100.", "r²SCAN relaxation of the host alone in the perfect supercell, with a search for lower electronic states, in our DFT code (576 atoms): 57 s on one H100.", "r²SCAN relaxation of the defect in the perfect supercell, with a search for lower electronic states, in our DFT code, 7 runs (576 atoms): 122 to 318 s each on one H100.", "HSE06 single point of the defect in the perfect supercell, with a search for lower electronic states, in our DFT code, which lacked memory, which ended unfinished: 4,868 s on 32 vCPUs (AMD EPYC).", "HSE06 single point of the defect in the perfect supercell, with no search for lower electronic states, in our DFT code (576 atoms): 213 s on one H100.", "HSE06 single point of the defect in the perfect supercell, at another total spin and with no search for lower electronic states, in our DFT code, 2 runs (576 atoms): 249 to 317 s each on one H100.", "HSE06 single point of the host alone in the perfect supercell, with a search for lower electronic states, in our DFT code (576 atoms): 136 s on one H100.", "HSE06 single point of the defect in the perfect supercell, with a search for lower electronic states, in our DFT code, 2 runs (576 atoms): 386 to 465 s each on one H100.", "dielectric-dependent r²SCAN hybrid single point of the defect in the perfect supercell, with a search for lower electronic states, in our DFT code (576 atoms): 424 s on one H100.", "dielectric-dependent r²SCAN hybrid single point of the host alone in the perfect supercell, with a search for lower electronic states, in our DFT code (576 atoms): 161 s on one H100."]}